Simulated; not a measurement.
{"material": "amorphous Ti₀.₈Nd₀.₂O₁.₉ on GaP", "family": "amorphous insulators on silicon, germanium and other cubic channels", "design": {"channel": "GaP", "host": "Ti", "guest": "Nd", "share": 0.2, "nitrogen": 0}, "what": "one periodic stack of amorphous Ti₀.₈Nd₀.₂O₁.₉ and GaP(001), with two interfaces", "formula": "Ga48Nd8Ti32O88P40", "method": "A stack is periodic, with two abrupt interfaces on GaP(001), and has no native oxide, interlayer, hydrogen or fixed charge. Both of the channel's faces end in Ga. The insulator has just enough extra anions to take the electrons of the faces' cut bonds. The insulator was melted and quenched between the faces by the learned potential PET-MAD, with every mass set to 25 u, under restraints that keep the channel whole, its back bonds free of anions, the anions apart and the film unpolarised. Then r²SCAN relaxed it for up to about eight steps at one k-point, with the channel's inner planes held, and lined up the two sides by the potentials at their atoms. The insulator's edges are medians over 6 cells of the glass alone, which PET-MAD quenched and r²SCAN relaxed. They are from PBE0 with 1/ε∞ of exact exchange, in one snapshot of PET-MAD's zero-point and 300 K vibrations. The channel's edges are HSE06's at r²SCAN's lattice, with the valence edge raised as spin–orbit coupling raises r²SCAN's. The code is our DFT code, but for the channel's lattice and spin–orbit shift and the glass's ε∞, which are VASP's.", "check_against_measurements": {"summary": "This method failed its check, against internal photoemission from one group on 12 channels and photoemission from seven groups on silicon. Between channels, a change in the insulator's conduction edge over the channel's valence edge was 0.68 eV off (root mean square), where 0.5 was allowed and predicting no change gives 0.70. A change of insulator was 0.69 eV off for electrons, against 0.64, and 0.87 for holes, against 0.92. Without silica, both were about twice as far off as predicting no change. Against internal photoemission, the conduction edges of insulators other than silica lay 0.5 eV too low on silicon, on average, and 0.5 eV too high on germanium. Barriers for holes were 0.7 eV too high on average, and Al₂O₃'s and HfO₂'s on silicon 0.9 to 2.3 eV too high. Nine of the alloy channels weren't compared, SiGe among them. The channel's gap, which the barrier for electrons subtracts, is unchecked, as are the density, the permittivity and the bonds.", "properties": {}}, "known_limit": "Where our DFT code holds a lanthanide's 4f shell in the core, it uses pslibrary's PAW files with an added f projector. That projector was set by agreement with VASP, so a repeat in VASP isn't wholly independent.", "caveats": ["The potential feels no long-range field, and it sets where the ions near the interface end up, and so the interface's dipole. Melting eight pairs again in r²SCAN moved their mean barriers by up to 0.7 eV, and the standard errors leave that out.", "A stack has a gap if r²SCAN gives it over 0.3 eV at its one k-point. The others are averaged in, and the mean is unsound if they are the majority.", "The learned potential treated Nd as La. DFT has Nd with its 4f shell in the core, so the edges leave out any 4f levels.", "By our own rule, a cell is partly crystallised if its cations' strongest Bragg peak is over half a perfect crystal's. Glassy ones have 0.15 to 0.4 of it, and some lie between.", "The hybrid's gaps of these glasses can miss those of real films by about 2 eV either way. Silica's is 9.9 eV against a measured 8.9 (Afanas'ev and Stesmans, 2000)."], "this_stack": {"electron_barrier_ev": -0.152, "hole_barrier_ev": 2.684, "r2scan_gap_at_one_k_point_ev": 1.313}, "mean_of_all_stacks": {"electron_barrier_ev": 0.307, "hole_barrier_ev": 2.226, "percent_with_a_gap": 100.0}, "partly_crystallised": false, "strongest_bragg_peak_of_the_cations": 0.229, "mean_atom_of_the_channel_faces": {"bonds_to_insulator_anions": 2.062, "bonds_to_insulator_cations": 0.125, "bonds_along_the_face": 0.0, "share_with_under_four_bonds": 0.0}, "largest_force_left_ev_angstrom": 0.111, "quench_ps": 14.1, "structure_from_learned_potential": {"lattice_angstrom": [[10.9, 0.0, 0.0], [0.0, 10.9, 0.0], [0.0, 0.0, 29.978]], "sites_fractional": [["Ga", 0.0281, 0.0419, 0.4552], ["Ga", 0.268, 0.2749, 0.4538], ["Ga", 0.0522, 0.5355, 0.4604], ["Ga", 0.2628, 0.7481, 0.4445], ["Ga", 0.4736, 0.9558, 0.4672], ["Ga", 0.7543, 0.2459, 0.4537], ["Ga", 0.4866, 0.4873, 0.4545], ["Ga", 0.7168, 0.7147, 0.4537], ["P", 0.1314, 0.3864, 0.4083], ["P", 0.3814, 0.1174, 0.4176], ["P", 0.1304, 0.889, 0.4104], ["P", 0.3794, 0.6159, 0.4036], ["P", 0.6278, 0.3742, 0.4109], ["P", 0.8768, 0.1237, 0.4075], ["P", 0.6189, 0.8722, 0.4126], ["P", 0.8817, 0.6208, 0.4157], ["Ga", 0.0019, 0.2555, 0.3644], ["Ga", 0.2563, 0.0068, 0.3647], ["Ga", 0.9988, 0.7548, 0.367], ["Ga", 0.2502, 0.5004, 0.3604], ["Ga", 0.5026, 0.2456, 0.3668], ["Ga", 0.748, 0.9959, 0.3649], ["Ga", 0.5018, 0.7515, 0.3631], ["Ga", 0.7543, 0.5001, 0.3656], ["P", 0.125, 0.125, 0.3182], ["P", 0.375, 0.375, 0.3182], ["P", 0.125, 0.625, 0.3182], ["P", 0.375, 0.875, 0.3182], ["P", 0.625, 0.125, 0.3182], ["P", 0.875, 0.375, 0.3182], ["P", 0.625, 0.625, 0.3182], ["P", 0.875, 0.875, 0.3182], ["Ga", 0.0, 0.0, 0.2727], ["Ga", 0.25, 0.25, 0.2727], ["Ga", 0.0, 0.5, 0.2727], ["Ga", 0.25, 0.75, 0.2727], ["Ga", 0.5, 0.0, 0.2727], ["Ga", 0.75, 0.25, 0.2727], ["Ga", 0.5, 0.5, 0.2727], ["Ga", 0.75, 0.75, 0.2727], ["P", 0.125, 0.375, 0.2273], ["P", 0.375, 0.125, 0.2273], ["P", 0.125, 0.875, 0.2273], ["P", 0.375, 0.625, 0.2273], ["P", 0.625, 0.375, 0.2273], ["P", 0.875, 0.125, 0.2273], ["P", 0.625, 0.875, 0.2273], ["P", 0.875, 0.625, 0.2273], ["Ga", 0.0, 0.25, 0.1818], ["Ga", 0.25, 0.0, 0.1818], ["Ga", 0.0, 0.75, 0.1818], ["Ga", 0.25, 0.5, 0.1818], ["Ga", 0.5, 0.25, 0.1818], ["Ga", 0.75, 0.0, 0.1818], ["Ga", 0.5, 0.75, 0.1818], ["Ga", 0.75, 0.5, 0.1818], ["P", 0.125, 0.125, 0.1364], ["P", 0.375, 0.375, 0.1364], ["P", 0.125, 0.625, 0.1364], ["P", 0.375, 0.875, 0.1364], ["P", 0.625, 0.125, 0.1364], ["P", 0.875, 0.375, 0.1364], ["P", 0.625, 0.625, 0.1364], ["P", 0.875, 0.875, 0.1364], ["Ga", 0.0011, 0.9999, 0.091], ["Ga", 0.2534, 0.2455, 0.0932], ["Ga", 0.9977, 0.5016, 0.0899], ["Ga", 0.2513, 0.7492, 0.0893], ["Ga", 0.5003, 0.9991, 0.0912], ["Ga", 0.75, 0.2537, 0.0869], ["Ga", 0.5036, 0.4992, 0.0873], ["Ga", 0.7609, 0.7393, 0.0912], ["P", 0.1322, 0.3718, 0.0502], ["P", 0.3662, 0.1164, 0.0459], ["P", 0.1189, 0.8701, 0.0432], ["P", 0.3784, 0.631, 0.0414], ["P", 0.6171, 0.3691, 0.0368], ["P", 0.8874, 0.1299, 0.044], ["P", 0.6382, 0.8765, 0.0503], ["P", 0.8636, 0.6048, 0.0414], ["Ga", 0.0344, 0.2404, 0.9998], ["Ga", 0.2248, 0.0126, 0.9992], ["Ga", 0.973, 0.7527, 0.0037], ["Ga", 0.2619, 0.478, 0.0023], ["Ga", 0.4539, 0.2561, 0.9955], ["Ga", 0.7696, 0.9899, 0.0038], ["Ga", 0.5311, 0.7474, 0.0036], ["Ga", 0.6893, 0.4752, 0.9702], ["Ti", 0.8515, 0.1555, 0.611], ["O", 0.7143, 0.2576, 0.5797], ["Ti", 0.0007, 0.5053, 0.9372], ["O", 0.2765, 0.9619, 0.5467], ["O", 0.1518, 0.824, 0.6263], ["O", 0.1831, 0.2873, 0.5628], ["O", 0.3481, 0.1578, 0.7823], ["O", 0.7433, 0.2088, 0.876], ["O", 0.4138, 0.1763, 0.6869], ["O", 0.2885, 0.3653, 0.8381], ["O", 0.854, 0.8599, 0.977], ["O", 0.3717, 0.386, 0.4842], ["Nd", 0.2355, 0.5769, 0.738], ["O", 0.915, 0.7744, 0.8442], ["O", 0.7686, 0.0349, 0.5693], ["Ti", 0.1196, 0.3969, 0.8377], ["Ti", 0.0048, 0.8712, 0.6374], ["Nd", 0.1267, 0.0793, 0.8875], ["O", 0.3001, 0.7527, 0.6925], ["Ti", 0.4344, 0.9692, 0.9209], ["O", 0.1118, 0.2146, 0.7253], ["O", 0.5389, 0.9675, 0.5263], ["O", 0.0495, 0.982, 0.793], ["O", 0.3718, 0.5344, 0.6691], ["O", 0.1482, 0.6675, 0.4805], ["Nd", 0.3507, 0.4, 0.5891], ["O", 0.7139, 0.843, 0.6817], ["Ti", 0.899, 0.8268, 0.9154], ["O", 0.9516, 0.962, 0.5016], ["O", 0.1284, 0.1263, 0.9689], ["O", 0.5899, 0.6137, 0.4789], ["O", 0.4011, 0.9071, 0.7881], ["Ti", 0.0624, 0.8193, 0.8068], ["Ti", 0.3676, 0.024, 0.5881], ["O", 0.0689, 0.5068, 0.6991], ["O", 0.4322, 0.8628, 0.6142], ["Ti", 0.3819, 0.6848, 0.6435], ["O", 0.7493, 0.831, 0.7662], ["O", 0.9694, 0.2014, 0.5662], ["O", 0.5433, 0.3587, 0.6382], ["Ti", 0.4434, 0.0546, 0.8231], ["O", 0.999, 0.3516, 0.955], ["O", 0.6016, 0.6321, 0.9622], ["O", 0.5647, 0.0372, 0.8757], ["Ti", 0.5659, 0.8934, 0.6557], ["O", 0.5352, 0.8628, 0.9555], ["O", 0.1581, 0.5556, 0.9625], ["Ti", 0.0536, 0.3457, 0.687], ["O", 0.9598, 0.8257, 0.5757], ["O", 0.7161, 0.0917, 0.9597], ["O", 0.8897, 0.1075, 0.7345], ["Ti", 0.5815, 0.7291, 0.9081], ["O", 0.4285, 0.7826, 0.8914], ["Nd", 0.5753, 0.5123, 0.7122], ["O", 0.6953, 0.7932, 0.5945], ["O", 0.3618, 0.3761, 0.972], ["Ti", 0.4111, 0.3282, 0.801], ["O", 0.5221, 0.4657, 0.796], ["Ti", 0.8554, 0.7728, 0.7193], ["Ti", 0.615, 0.1183, 0.5465], ["Ti", 0.7884, 0.2396, 0.7283], ["O", 0.7312, 0.8071, 0.8951], ["O", 0.4683, 0.1296, 0.9477], ["O", 0.2417, 0.0917, 0.6194], ["O", 0.3341, 0.0291, 0.8677], ["Ti", 0.6966, 0.1246, 0.8254], ["O", 0.4832, 0.9025, 0.7098], ["Ti", 0.118, 0.2045, 0.6086], ["O", 0.2247, 0.0168, 0.7217], ["O", 0.0693, 0.4739, 0.786], ["O", 0.6169, 0.2886, 0.7197], ["O", 0.5763, 0.5863, 0.8729], ["Ti", 0.3063, 0.878, 0.7354], ["O", 0.7435, 0.5321, 0.6222], ["Ti", 0.7651, 0.8389, 0.8303], ["O", 0.5956, 0.0197, 0.7864], ["Ti", 0.4873, 0.63, 0.8182], ["O", 0.1947, 0.7831, 0.7676], ["O", 0.9715, 0.0416, 0.6283], ["O", 0.1464, 0.8278, 0.8569], ["O", 0.1189, 0.1821, 0.4789], ["O", 0.5545, 0.6864, 0.6547], ["O", 0.3288, 0.6191, 0.8262], ["Nd", 0.7207, 0.4207, 0.8602], ["O", 0.1933, 0.3193, 0.6501], ["Nd", 0.236, 0.6831, 0.8995], ["O", 0.5704, 0.0501, 0.6369], ["O", 0.8164, 0.5133, 0.7989], ["Nd", 0.5365, 0.7324, 0.5423], ["O", 0.6458, 0.1718, 0.493], ["O", 0.3359, 0.64, 0.5854], ["O", 0.2853, 0.9374, 0.9474], ["Ti", 0.0226, 0.2916, 0.5167], ["O", 0.7522, 0.1839, 0.6649], ["O", 0.5929, 0.7846, 0.8246], ["Ti", 0.5678, 0.856, 0.7651], ["O", 0.7824, 0.6156, 0.7141], ["O", 0.7568, 0.2434, 0.7899], ["Nd", 0.1715, 0.7804, 0.5503], ["Ti", 0.7404, 0.6978, 0.6391], ["O", 0.0551, 0.4542, 0.514], ["O", 0.0714, 0.5117, 0.8809], ["Ti", 0.6282, 0.1723, 0.9215], ["Ti", 0.0388, 0.0409, 0.7357], ["O", 0.8878, 0.3707, 0.7226], ["O", 0.9681, 0.7014, 0.7599], ["O", 0.7488, 0.7905, 0.5083], ["O", 0.8801, 0.3009, 0.4883], ["O", 0.5449, 0.4836, 0.5611], ["Ti", 0.6559, 0.4123, 0.5946], ["O", 0.3791, 0.8156, 0.4839], ["O", 0.9664, 0.2771, 0.6418], ["O", 0.8215, 0.5113, 0.9303], ["O", 0.9032, 0.7344, 0.6553], ["O", 0.5027, 0.6834, 0.7564], ["Ti", 0.5719, 0.2088, 0.6668], ["Ti", 0.2912, 0.1984, 0.7256], ["O", 0.8034, 0.996, 0.8324], ["O", 0.0046, 0.71, 0.9405], ["O", 0.966, 0.9661, 0.9068], ["O", 0.5243, 0.2241, 0.8288], ["O", 0.6251, 0.3429, 0.9331], ["Ti", 0.9184, 0.5284, 0.7555], ["Ti", 0.8446, 0.8982, 0.5403], ["O", 0.3339, 0.3623, 0.7441], ["O", 0.0549, 0.2566, 0.8505], ["O", 0.9893, 0.9006, 0.7046], ["O", 0.4593, 0.1696, 0.5693]]}, "structure_after_r2scan": {"lattice_angstrom": [[10.9, 0.0, 0.0], [0.0, 10.9, 0.0], [0.0, 0.0, 29.978]], "sites_fractional": [["Ga", 0.0298, 0.0396, 0.4573], ["Ga", 0.2658, 0.2764, 0.454], ["Ga", 0.0475, 0.5403, 0.4606], ["Ga", 0.2583, 0.7485, 0.4459], ["Ga", 0.4729, 0.9563, 0.4622], ["Ga", 0.7454, 0.2438, 0.4532], ["Ga", 0.4844, 0.4884, 0.4541], ["Ga", 0.7119, 0.7145, 0.4532], ["P", 0.1272, 0.3874, 0.4091], ["P", 0.3786, 0.1192, 0.4167], ["P", 0.1293, 0.8899, 0.4103], ["P", 0.3747, 0.6168, 0.4041], ["P", 0.6267, 0.377, 0.4102], ["P", 0.874, 0.1195, 0.4096], ["P", 0.6177, 0.87, 0.4103], ["P", 0.8792, 0.6232, 0.4156], ["Ga", 0.9991, 0.253, 0.3653], ["Ga", 0.2556, 0.0065, 0.3643], ["Ga", 0.9984, 0.755, 0.3667], ["Ga", 0.2483, 0.4985, 0.3606], ["Ga", 0.5014, 0.2463, 0.3664], ["Ga", 0.7478, 0.9949, 0.3645], ["Ga", 0.4988, 0.749, 0.3625], ["Ga", 0.7546, 0.5009, 0.3652], ["P", 0.125, 0.125, 0.3182], ["P", 0.375, 0.375, 0.3182], ["P", 0.125, 0.625, 0.3182], ["P", 0.375, 0.875, 0.3182], ["P", 0.625, 0.125, 0.3182], ["P", 0.875, 0.375, 0.3182], ["P", 0.625, 0.625, 0.3182], ["P", 0.875, 0.875, 0.3182], ["Ga", 0.0, 0.0, 0.2727], ["Ga", 0.25, 0.25, 0.2727], ["Ga", 0.0, 0.5, 0.2727], ["Ga", 0.25, 0.75, 0.2727], ["Ga", 0.5, 0.0, 0.2727], ["Ga", 0.75, 0.25, 0.2727], ["Ga", 0.5, 0.5, 0.2727], ["Ga", 0.75, 0.75, 0.2727], ["P", 0.125, 0.375, 0.2273], ["P", 0.375, 0.125, 0.2273], ["P", 0.125, 0.875, 0.2273], ["P", 0.375, 0.625, 0.2273], ["P", 0.625, 0.375, 0.2273], ["P", 0.875, 0.125, 0.2273], ["P", 0.625, 0.875, 0.2273], ["P", 0.875, 0.625, 0.2273], ["Ga", 0.0, 0.25, 0.1818], ["Ga", 0.25, 0.0, 0.1818], ["Ga", 0.0, 0.75, 0.1818], ["Ga", 0.25, 0.5, 0.1818], ["Ga", 0.5, 0.25, 0.1818], ["Ga", 0.75, 0.0, 0.1818], ["Ga", 0.5, 0.75, 0.1818], ["Ga", 0.75, 0.5, 0.1818], ["P", 0.125, 0.125, 0.1364], ["P", 0.375, 0.375, 0.1364], ["P", 0.125, 0.625, 0.1364], ["P", 0.375, 0.875, 0.1364], ["P", 0.625, 0.125, 0.1364], ["P", 0.875, 0.375, 0.1364], ["P", 0.625, 0.625, 0.1364], ["P", 0.875, 0.875, 0.1364], ["Ga", 0.0003, 0.9998, 0.0915], ["Ga", 0.2502, 0.2486, 0.0936], ["Ga", 0.9955, 0.5035, 0.0903], ["Ga", 0.2498, 0.7501, 0.0896], ["Ga", 0.4984, 0.0001, 0.0913], ["Ga", 0.748, 0.2545, 0.0879], ["Ga", 0.502, 0.5011, 0.0874], ["Ga", 0.7568, 0.742, 0.09], ["P", 0.1289, 0.3744, 0.0503], ["P", 0.3633, 0.1194, 0.0467], ["P", 0.1171, 0.8705, 0.0429], ["P", 0.3741, 0.6305, 0.0411], ["P", 0.6175, 0.372, 0.0363], ["P", 0.884, 0.1303, 0.0454], ["P", 0.6305, 0.8774, 0.0475], ["P", 0.8617, 0.6048, 0.0408], ["Ga", 0.0261, 0.2435, 0.0015], ["Ga", 0.2187, 0.0193, 0.0008], ["Ga", 0.9729, 0.7513, 0.003], ["Ga", 0.2557, 0.4802, 0.0011], ["Ga", 0.4518, 0.2639, 0.999], ["Ga", 0.7692, 0.9907, 0.0046], ["Ga", 0.519, 0.7499, 0.0009], ["Ga", 0.6852, 0.4758, 0.968], ["Ti", 0.8391, 0.1659, 0.6108], ["O", 0.6976, 0.2618, 0.5791], ["Ti", 0.9873, 0.5041, 0.9374], ["O", 0.2675, 0.9569, 0.5474], ["O", 0.1252, 0.8366, 0.6247], ["O", 0.1825, 0.3129, 0.563], ["O", 0.3403, 0.1675, 0.7839], ["O", 0.7413, 0.2079, 0.8754], ["O", 0.3971, 0.1827, 0.6877], ["O", 0.2879, 0.3636, 0.8435], ["O", 0.8495, 0.8574, 0.9784], ["O", 0.369, 0.3882, 0.482], ["Nd", 0.2272, 0.5856, 0.7409], ["O", 0.9037, 0.7755, 0.8449], ["O", 0.7582, 0.0411, 0.5633], ["Ti", 0.119, 0.3886, 0.8399], ["Ti", 0.9759, 0.8685, 0.6399], ["Nd", 0.122, 0.0707, 0.8934], ["O", 0.2785, 0.764, 0.694], ["Ti", 0.427, 0.9944, 0.9229], ["O", 0.1039, 0.2241, 0.7252], ["O", 0.5445, 0.9614, 0.5198], ["O", 0.0297, 0.9856, 0.7926], ["O", 0.356, 0.547, 0.6708], ["O", 0.1435, 0.6709, 0.4833], ["Nd", 0.3323, 0.4373, 0.5959], ["O", 0.7027, 0.8408, 0.6827], ["Ti", 0.8875, 0.8273, 0.9165], ["O", 0.9761, 0.9457, 0.5061], ["O", 0.1183, 0.1299, 0.9703], ["O", 0.5858, 0.6163, 0.4797], ["O", 0.3831, 0.917, 0.792], ["Ti", 0.0481, 0.8263, 0.8086], ["Ti", 0.3427, 0.0239, 0.592], ["O", 0.0601, 0.5156, 0.7025], ["O", 0.4187, 0.8778, 0.6203], ["Ti", 0.3658, 0.7025, 0.6457], ["O", 0.7265, 0.8267, 0.768], ["O", 0.969, 0.2038, 0.5679], ["O", 0.5148, 0.3611, 0.6362], ["Ti", 0.4345, 0.0666, 0.8237], ["O", 0.9834, 0.3537, 0.9574], ["O", 0.5948, 0.6313, 0.9614], ["O", 0.5581, 0.0458, 0.8777], ["Ti", 0.5543, 0.9003, 0.6615], ["O", 0.5044, 0.8528, 0.9482], ["O", 0.1495, 0.5559, 0.9616], ["Ti", 0.0463, 0.3556, 0.6882], ["O", 0.9291, 0.8189, 0.578], ["O", 0.7169, 0.093, 0.96], ["O", 0.8785, 0.1177, 0.7323], ["Ti", 0.5718, 0.7177, 0.907], ["O", 0.4116, 0.7187, 0.8847], ["Nd", 0.5521, 0.5215, 0.7143], ["O", 0.6697, 0.7854, 0.5935], ["O", 0.3563, 0.3753, 0.9723], ["Ti", 0.4036, 0.3367, 0.8029], ["O", 0.5144, 0.4708, 0.799], ["Ti", 0.833, 0.76, 0.7217], ["Ti", 0.6037, 0.1117, 0.5427], ["Ti", 0.7781, 0.2499, 0.7269], ["O", 0.7202, 0.8066, 0.8963], ["O", 0.4699, 0.137, 0.9513], ["O", 0.2124, 0.1009, 0.6195], ["O", 0.3294, 0.041, 0.8703], ["Ti", 0.6899, 0.125, 0.8253], ["O", 0.4695, 0.9035, 0.7149], ["Ti", 0.1139, 0.2306, 0.6073], ["O", 0.2109, 0.0236, 0.7252], ["O", 0.071, 0.4689, 0.7875], ["O", 0.6018, 0.3051, 0.7198], ["O", 0.5846, 0.5816, 0.8708], ["Ti", 0.2906, 0.8844, 0.7389], ["O", 0.7142, 0.5278, 0.6284], ["Ti", 0.7517, 0.837, 0.8322], ["O", 0.5811, 0.0223, 0.7891], ["Ti", 0.4594, 0.6348, 0.825], ["O", 0.1803, 0.7863, 0.7702], ["O", 0.917, 0.0313, 0.6305], ["O", 0.1338, 0.8395, 0.8586], ["O", 0.1154, 0.1829, 0.4803], ["O", 0.5371, 0.6948, 0.6599], ["O", 0.2982, 0.6038, 0.8224], ["Nd", 0.6968, 0.4107, 0.854], ["O", 0.1859, 0.3418, 0.6508], ["Nd", 0.209, 0.6725, 0.8964], ["O", 0.5775, 0.0564, 0.6487], ["O", 0.8276, 0.5055, 0.8064], ["Nd", 0.5193, 0.7392, 0.5383], ["O", 0.6254, 0.18, 0.4905], ["O", 0.3219, 0.657, 0.5878], ["O", 0.2746, 0.9563, 0.9463], ["Ti", 0.015, 0.2937, 0.5158], ["O", 0.7414, 0.2144, 0.6644], ["O", 0.5738, 0.7906, 0.8291], ["Ti", 0.5479, 0.8551, 0.7706], ["O", 0.7583, 0.6106, 0.7205], ["O", 0.7407, 0.2473, 0.7892], ["Nd", 0.1312, 0.8032, 0.5475], ["Ti", 0.7164, 0.6978, 0.6389], ["O", 0.0363, 0.4574, 0.5132], ["O", 0.0655, 0.5041, 0.8814], ["Ti", 0.6309, 0.1761, 0.9222], ["Ti", 0.0245, 0.0418, 0.735], ["O", 0.8832, 0.3767, 0.7249], ["O", 0.9542, 0.7005, 0.7616], ["O", 0.7455, 0.7961, 0.5067], ["O", 0.8711, 0.2897, 0.4897], ["O", 0.5259, 0.4954, 0.5624], ["Ti", 0.6335, 0.4143, 0.5949], ["O", 0.379, 0.8194, 0.4816], ["O", 0.9615, 0.2792, 0.6428], ["O", 0.8142, 0.5147, 0.9284], ["O", 0.8826, 0.7263, 0.6583], ["O", 0.4727, 0.6868, 0.7622], ["Ti", 0.5566, 0.2201, 0.6685], ["Ti", 0.2795, 0.2092, 0.7278], ["O", 0.7918, 0.9933, 0.8315], ["O", 0.9989, 0.7108, 0.9389], ["O", 0.9498, 0.9684, 0.9072], ["O", 0.52, 0.2322, 0.8298], ["O", 0.6217, 0.3456, 0.9312], ["Ti", 0.9208, 0.5247, 0.7608], ["Ti", 0.8374, 0.9027, 0.5384], ["O", 0.3256, 0.3738, 0.7462], ["O", 0.0626, 0.2453, 0.8531], ["O", 0.9757, 0.9023, 0.7058], ["O", 0.4532, 0.1423, 0.5732]]}, "definitions": "The barrier for holes is the channel's valence edge less the insulator's, and that for electrons is the insulator's conduction edge less the channel's. By our own rule, the glass's valence edge passes over one filled level for every 20 anions, which in oxides usually puts it 0.2 to 0.7 eV under the highest, and with nitrogen can put it further. Its conduction edge passes over up to as many empty levels that are spread over fewer than ten atoms.", "run_times": ["r²SCAN and HSE06 on the channel's crystal in our DFT code (8 atoms): 15 s on 16 vCPUs (AMD EPYC).", "melt, quench and vibrations of the glass with PET-MAD, 6 runs (116 atoms): 944 to 1,471 s each on 4 vCPUs (Intel Xeon).", "r²SCAN relaxation of the glass in our DFT code, 6 runs (116 atoms): 334 to 1,720 s each on 16 vCPUs (AMD EPYC, Intel Xeon).", "levels of the glass in our DFT code, once with HSE06 and twice with dielectric-dependent PBE0, 6 runs (116 atoms): 330 to 519 s each on 16 vCPUs (AMD EPYC).", "melt and quench of the insulator on the channel with PET-MAD, 10 runs (216 atoms): 492 to 1,669 s each on 16 vCPUs (AMD EPYC, Intel Xeon).", "r²SCAN relaxation of the stack in our DFT code, 10 runs (216 atoms): 190 to 323 s each on 16 vCPUs (AMD EPYC, Intel Xeon)."]}